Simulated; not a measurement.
{"formula": "CaGa2Bi2", "space_group": "R-3m", "property": "optical response and colour of a metal", "method": {"name": "r²SCAN+rVV10", "program": "dft", "known_error": "In our tests on 21 metals, its reflectance near 633 nm missed the measured one by 4 percentage points in the median, but by 19 to 28 in copper, TiN and AuAl₂, and in an earlier test by 38 in VN."}, "notes": ["The spectrum is that of independent particles, without local fields or spin–orbit coupling. The free electrons' damping isn't calculated, but taken as 0.1 eV. The transitions between bands are smeared by 0.1 eV, and their lifetimes, which would smooth peaks and dips, are left out.", "A reflectance is a flat surface's at normal incidence, and the colour is that of its mirror reflection in daylight. They and ε are means over polarisations. The film is free-standing and has that mean ε, and the sunlight is AM1.5G. The sphere is far smaller than the wavelength, and a value for a range is a mean over photon energy."], "caution": "Some of these results are doubtful; see the notes after them.", "structure": {"cell": {"a": 4.416, "c": 26.197}, "sites": [["Ca", "3a", 0, 0, 0], ["Ga", "6c", 0, 0, 0.4536], ["Bi", "6c", 0, 0, 0.2551]], "relaxed_in": "r²SCAN+rVV10", "starting_structure": "a guess, made by putting other elements into another crystal's structure, and relaxing or resizing it with learned potentials"}, "values": {"unscreened_plasma_energy_of_free_electrons_eV": null, "polarisation_of_plasmon_and_onset": "none, as they are those of the mean ε", "lowest_plasmon_eV": null, "interband_onset_eV": 0.31, "reflectance_percent": {"450 nm": 49, "550 nm": 50, "633 nm": 47, "650 nm": 46}, "permittivity_at_633_nm": {"ε1": 19, "ε2": 16}, "interband_ε2": {"0.5 eV": 3.0, "0.75 eV": 5.3, "1 eV": 6.2, "1.25 eV": 7.9, "1.5 eV": 12, "2 eV": 16, "3 eV": 21, "5 eV": 7.0}, "colour_CIELAB": {"L*": 76, "a*": -2, "b*": 0, "C*": 3}, "sunlight_absorbed_by_an_opaque_piece_percent": 54, "daylight_through_a_10_nm_film_percent": 20, "width_of_hyperbolic_range_eV": 0.0, "absorption_of_a_small_sphere_in_water_um2_per_um3": {"400 to 700 nm": 8.4, "700 to 1350 nm": 2.1}, "mean_interband_ε2_from_800_to_2500_nm": 6.9}, "ground_state": {"method": "r²SCAN+rVV10", "program": "dft", "energy_above_hull_meV_per_atom": 42, "magnetic_order": "none"}, "notes_on_the_results": {"notes": ["In this method it is a semimetal, whose few free carriers depend on how the Fermi level is smeared. Their plasma energy comes out about 1.3 eV (1.3 across c and 1.4 along c), which is too rough to count as a value, and the plasmon gets none either.", "Up to 8 eV, the mean ε₂ of the transitions between bands has a local peak of 25 at 3.2 eV. It first reaches 1 at 0.31 eV.", "At 633 nm, depending on the polarisation, it reflects 48% across c and 44% along c, a contrast of 3 points by the unrounded values.", "The absorption of a small sphere of it in water has no strong, clear peak between 0.5 and 5 eV, but rises to 60 μm² per μm³ by 5 eV. The sphere's plasmon needs ε₁ near −3.5 and a small ε₂.", "From 3.26 eV to 3.90 eV, ε₁ is negative for one polarisation and positive for another. But to count as hyperbolic it has to be larger in size than ε₂ in both, and no such range is 0.05 eV wide. Within that stretch it comes nearest at 3.68 eV, where ε is −5.4 + 20i across c and 3.9 + 15i along c.", "The remaining notes are on the crystal's structure and ground state.", "Spin–orbit coupling takes the ground state's density of states at the Fermi level from 0.05 to 0.07 per eV per atom."]}, "run_times": {"this_property": ["r²SCAN+rVV10 single point with independent-particle optics (5 atoms, 256 k-points, 80 bands, k·p interpolation between the k-points): 35 s on 4 vCPUs (AMD EPYC)."]}}